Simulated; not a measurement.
{"formula": "BaHfN2", "space_group": "P4/nmm", "property": "vacancy", "of": {"defect": "Hf vacancy", "charge": 0}, "method": {"name": "r²SCAN supercell, relaxed in a fixed cell", "program": "dft", "known_error": "In 25 pure metals the vacancy's energy was 0.3 eV from the measured one on average and up to 1.1 eV off, and five vacancies other than O's in compounds with a gap were 0.2 to 1.1 eV too low; no alloy or metallic compound was checked, and of magnetic compounds only two oxides, whose O vacancies were 0.3 and 0.9 eV too high."}, "notes": ["It is in a supercell of 64 atoms that repeats every 11.7 Å.", "In the compound the chemical potential of Hf is at most its element's, and wherever it is lower, the vacancy costs less by as much.", "Only the neutral defect was calculated, though in a crystal with a gap a charged one may cost less.", "The values leave out spin–orbit coupling.", "The remaining notes are on the crystal's structure and ground state.", "The gap in r²SCAN is typically 20 to 30% too narrow, by our tests."], "values": {"formation_energy_with_its_atom_put_in_its_element_eV": 8.88, "the_same_with_no_atom_moved_eV": 12.23, "element_as": "hcp Hf (space group P6_3/mmc)", "change_of_net_moment_muB": 2.0}, "structure": {"origin_choice": 2, "cell": {"a": 4.132, "c": 8.394}, "sites": [["Ba", "2c", 0.25, 0.25, 0.3486], ["Hf", "2c", 0.25, 0.25, 0.9145], ["N", "2a", 0.75, 0.25, 0], ["N", "2c", 0.25, 0.25, 0.679]], "relaxed_in": "r²SCAN", "starting_structure": "a calculated one from the Materials Project"}, "ground_state": {"method": "r²SCAN", "program": "dft", "energy_above_hull_meV_per_atom": 0, "magnetic_order": "none"}, "notes_on_the_results": {"notes": ["Relaxing moves the nearest atoms: 5 N by between 0.15 Å inwards and 0.34 Å outwards. That counts only the distance from the site, and the whole move is up to 2.37 Å. The distances that shorten by 0.4 Å or more, to under 3.6 Å, are 1 N–N from 3.40 to 1.28 Å, 1 Hf–N from 4.58 to 2.43 Å, 5 Ba–N from 3.58 to 3.14 Å, 2 Hf–N from 4.49 to 2.90 Å, 1 N–N from 4.13 to 3.02 Å and 2 N–N from 5.35 to 3.26 Å.", "The crystal's gap in r²SCAN is 1.67 eV, and the vacancy leaves 2.0 empty states in it, about 1.2 eV above the valence band.", "A learned potential (PET-OMat) gave DFT its first guess. It also pushed the atoms around this vacancy to look for other minima, and the lowest that it reached in that way led DFT to the form that counts. Such a search can miss a still lower one. Six further starting structures for DFT had a new bond or two between the vacancy's anions, or one anion moved into the empty site. Those gave no clearly lower form. Also relaxed: the same site from a starting structure with an anion in the empty site, 0.63 eV higher (its largest move is N's 2.61 Å, its shortest new contact is N–N at 1.17 Å and its highest filled level lies about 0.5 eV above the valence band); the same site from a starting structure with an anion in the empty site, 1.05 eV higher (its largest move is N's 2.36 Å, its shortest new contact is N–N at 1.55 Å and its highest filled level lies about 0.5 eV above the valence band); the same site from the undistorted crystal, 1.38 eV higher (its largest move is N's 0.59 Å and its shortest new contact is Ba–N at 2.37 Å); the same site from a starting structure with bonded anions, 3.58 eV higher."]}, "run_times": {"this_property": ["The learned potential PET-OMat, relaxations of a supercell with a vacancy (63 atoms, 1 defect position): 38 s on 16 vCPUs (Intel Xeon).", "r²SCAN relaxation in a fixed cell, 16 runs (2×2×2 k-mesh): from 32 s (63 atoms, 6 steps) to 2.3 min (63 atoms, 19 steps) on 16 vCPUs (AMD EPYC), summing to 21 min.", "r²SCAN single point, 21 runs (63 atoms, spin-polarised): from 30 s to 96 s (both of those: 2×2×2 k-mesh) on 16 vCPUs (AMD EPYC), summing to 17 min.", "r²SCAN single point, 2 runs (8 atoms): 8 s (128 k-points) and 10 s (64 k-points) on 4 vCPUs.", "Together these used 10 vCPU-hours.", "Its runs, timed or not, include those on the perfect crystal, but not any shared ones behind its element's energy."]}}